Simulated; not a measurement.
{"formula": "LaMgNiFeO6", "space_group": "Pc", "property": "Bader charges", "method": {"name": "r²SCAN+U (U = 2.4 eV on Ni and 2.5 eV on Fe), with Bader's analysis of the density", "program": "our DFT code", "known_error": "In our tests on over 100 crystals, our DFT code's and VASP's mean charges of an element differed by 0.01 e in the median, and by about 0.3 e at most, in perchlorates, where our DFT code's match a calculation with all the electrons."}, "notes": ["Sites are numbered by element in the order of the structure's list, and are given only where an element's atoms differ by 0.05 e or more.", "A Bader charge is not an oxidation state: in a salt it's usually smaller, and in an alloy it also counts how the atoms share the space.", "Our own script averages the atoms' charges, and gives any maximum of the density on a bond between two like atoms of a non-metal or metalloid to those atoms.", "Electrons between the atoms, as in an electride, count as an atom's unless the density has a maximum there.", "The remaining notes are on the crystal's structure and ground state.", "r²SCAN+U can choose the wrong magnetic order, or give one to a crystal that really has none."], "caution": "The crystal's structure or ground state is in some doubt; see the notes after the results.", "structure": {"cell": {"a": 5.261, "b": 5.4, "c": 9.186, "beta": 125.25}, "sites": [["La", "2a", 0, 0.2201, 0], ["Mg", "2a", 0.4639, 0.3076, 0.4985], ["Ni", "2a", 0.2415, 0.2462, 0.7486], ["Fe", "2a", 0.7465, 0.253, 0.2524], ["O", "2a", 0.0296, 0.4931, 0.805], ["O", "2a", 0.0966, 0.0554, 0.3065], ["O", "2a", 0.4395, 0.486, 0.2031], ["O", "2a", 0.5017, 0.0394, 0.6934], ["O", "2a", 0.5702, 0.2942, 0.0081], ["O", "2a", 0.8584, 0.2344, 0.4918]], "relaxed_in": "r²SCAN+U (U = 2.4 eV on Ni and 2.5 eV on Fe)", "starting_structure": "a calculated one from the Alexandria database"}, "values": {"mean_charges_e": {"La": 2.17, "Mg": 1.77, "Ni": 1.39, "Fe": 1.96, "O": -1.22}, "charges_of_unlike_sites_e": {"O1": -1.21, "O2": -1.23, "O3": -1.21, "O4": -1.23, "O5": -1.18, "O6": -1.24}, "mean_basin_volumes_Å3": {"La": 16.4, "Mg": 5.2, "Ni": 7.9, "Fe": 6.5, "O": 11.8}}, "ground_state": {"method": "r²SCAN+U", "program": "our DFT code", "energy_above_hull_meV_per_atom": 117, "magnetic_order": "ferromagnetic"}, "notes_on_the_results": {"notes": ["The remaining notes are on the crystal's structure and ground state.", "The gap depends on the magnetic order: on the k-points of the final runs in r²SCAN+U, an order with opposed spins at +19.2 meV per Ni or Fe atom has a gap of about 0.6 eV, where the given order has none.", "The crystal comes out as a metal with its U, which suits insulators: a U favours moments, and an order of charges or orbitals that would open a gap can be missed."]}, "run_times": {"this_property": ["Our DFT code, r²SCAN+U single point with Bader charges (20 atoms, 420 k-points, spin-polarised): 2.3 min on 16 vCPUs (AMD EPYC)."]}}